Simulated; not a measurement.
{"conductor": "Cu (fcc)", "boundary": "Σ27 (115)[1-10] symmetric tilt boundary", "disorientation_deg": 31.6, "guest": "Ta", "series": ["The resistance that guests add to the Σ27 (115)[1-10] symmetric tilt boundary of Cu (fcc)", "The resistance that Ta adds to conductors' grain boundaries"], "method": "Landauer transmission at zero bias between two semi-infinite perfect crystals, from plane-wave PAW DFT in our DFT code, in r²SCAN, PBEsol and LAK (the meta-GGA of Lebeda, Aschebrock and Kümmel), all on one structure. The junction's potential comes from a slab of 162 atoms, with about 15 Å or more of each crystal, k-points that span 38 Å or more, a Gaussian smearing of 0.1 eV and no search for lower electronic states. Each crystal's potential comes from a bulk run of its own. The plane waves fade out smoothly around 450 eV in r²SCAN, 360 eV in PBEsol and 570 eV in LAK. The conductance per area, G, is averaged over the electrons' energies at 300 K, with the atoms at rest, and is summed over 673 inequivalent k-points in r²SCAN, which the program refined. With G₁ and G₂ the perfect crystals' ballistic conductances, the specific resistance is 1/G − (1/G₁ + 1/G₂)/2, a formula that takes the arriving electrons' directions to be randomised. 1 fΩ m² is 10⁻¹⁵ Ω m². Those sizes and methods are of the cell with 3.01 guests per nm². The clean boundary has the same cutoffs, in its own repeat.", "structure_found_by": "The clean boundary is flat, ordered and at 0 K. 4,129 trials on interatomic potentials, ranked by the learned potential PET-MAD, proposed its forms. r²SCAN relaxed the best in a periodic bicrystal, whose boundaries are about 12 Å apart, and this is the lowest that ended soundly, or the simplest that ties with it. It was then set between two perfect crystals at r²SCAN's lattice, which were held at the offset of that bicrystal's grains, and r²SCAN relaxed the 26 Å between them again, in a slab with about 7 Å or more of each. At 1.0 guests per nm², a learned potential proposed the guest's sites, r²SCAN relaxed 7 of them, and the lowest sound one was taken. Each denser cell starts from that site in a smaller repeat, with no new search, so it needn't be the lowest form at its coverage, and whether it would form wasn't calculated. Every cell was relaxed as a bicrystal with guests at one of its two boundaries, whose grains could part and slide, and then between perfect crystals as the clean one was. The guests are an ordered array, and not a random one. The dilute guest had no moment over 0.1 μB, so no cell has spin.", "tests": "On 15 ordered grain boundaries in 11 conductors, 25 Å of each crystal in the slab changed the resistance by at most 0.5%. Relaxing a region about 10 Å thicker around each of those boundaries changed its resistance by at most 2%. As a second code, SIESTA with TBtrans repeated 200 of our smaller ordered boundaries in PBEsol, on the same structures and by the same formula. Of those, 95 had a guest, and 183 were drawn at random. It gave no result on 2 more. Our DFT code's whole resistance differed from SIESTA's by a median 1.3%, and by at most 20%. In seven null tests, in which the guest was the host's own atom in a shaken supercell, the resistance came within 1.5% of the clean boundary's, and our margin for a real change is twice that. Without the refined run, what the guests add in the main method moved by a median 0.2% of the clean boundary's resistance, and by at most 3%, in 51 cells of 19 cases. A null test at copper's coherent twin was then 3.6% off, so without that run the margin is 7% at a boundary that reflects under a tenth.", "lab_check": "We found no usable measurement of what a known amount of an impurity adds to a boundary's resistance. On elemental metals' clean boundaries this method missed its lab check, as in earlier studies, since real polycrystals resisted up to several times as much.", "doubts": ["Some of these results are doubtful; see the notes after them."], "the_dilute_site": {"about": "In r²SCAN, PBEsol and RPBE, on r²SCAN's structures, scaled to each method's lattice, at a fixed length and at 0 K. A negative energy favours the boundary over the guest's lowest site in the bulk. In 20 tests, twice the area moved such an energy by about 0.04 eV on average (3 to 6% of the mean size), and by 0.2 eV at most. The lab check above isn't of these energies.", "sort": "in place of Cu", "distance_from_the_boundary's_plane_A": 2.96, "segregation_energy_eV": {"r²SCAN": -0.57, "PBEsol": -0.58, "RPBE": -0.42}}, "by_coverage": [{"guests_per_nm2": 1.0, "guests'_spacing_along_their_rows_and_between_those_A": [7.6, 13.2], "doubts": ["Some of these results are doubtful; see the notes after them."], "results": {"r²SCAN": {"specific_resistance_fOhm_m2": 0.342, "conductance_per_fOhm_m2": 0.8146, "perfect_crystal's_ballistic_conductance_per_fOhm_m2": 1.13, "percent_of_channels_reflected": 27.9, "program's_estimate_of_the_k_sum's_error_in_the_conductance_percent": 0.7}, "PBEsol": {"specific_resistance_fOhm_m2": 0.342, "conductance_per_fOhm_m2": 0.8168, "perfect_crystal's_ballistic_conductance_per_fOhm_m2": 1.13, "percent_of_channels_reflected": 27.9, "program's_estimate_of_the_k_sum's_error_in_the_conductance_percent": 0.6}, "LAK": {"specific_resistance_fOhm_m2": 0.345, "conductance_per_fOhm_m2": 0.8114, "perfect_crystal's_ballistic_conductance_per_fOhm_m2": 1.13, "percent_of_channels_reflected": 28.0, "program's_estimate_of_the_k_sum's_error_in_the_conductance_percent": 0.6}}, "clean_boundary's_specific_resistance_fOhm_m2": {"r²SCAN": 0.121, "PBEsol": 0.122, "LAK": 0.124}, "added_resistance_fOhm_m2": {"r²SCAN": 0.221, "PBEsol": 0.22, "LAK": 0.22}, "added_as_percent_of_the_clean": {"r²SCAN": 182, "PBEsol": 181, "LAK": 177}, "agreement": "All 3 methods with a value have it raise the resistance, by 177% to 182%.", "in_r²SCAN": {"guest's_neighbours_within_1.25_times_its_shortest_bonds_A": {"Cu": [2.56, 2.56, 2.64, 2.64, 2.68, 2.68, 2.69, 2.69, 2.73, 2.73, 2.74, 2.74, 2.98]}, "widening_over_the_clean_boundary_A": 0.04, "grains'_slide_from_the_start_A": 0.02, "largest_change_in_a_distance_under_3.5_A_from_the_start_A": 0.05, "guest's_Bader_charge_e": 1.2}, "notes_on_the_results": {"doubts": ["In r²SCAN and PBEsol and LAK this cell or the clean one lacks the second, refined self-consistent run, so their difference is less sure.", "An atom moved by 0.3 Å in the last relaxation, so this form differs from the bicrystal's."]}}, {"guests_per_nm2": 3.01, "guests'_spacing_along_their_rows_and_between_those_A": [2.5, 13.1], "doubts": ["Some of these results are doubtful; see the notes after them."], "results": {"r²SCAN": {"specific_resistance_fOhm_m2": 0.455, "conductance_per_fOhm_m2": 0.7459, "perfect_crystal's_ballistic_conductance_per_fOhm_m2": 1.13, "percent_of_channels_reflected": 33.9, "program's_estimate_of_the_k_sum's_error_in_the_conductance_percent": 0.6}, "PBEsol": {"specific_resistance_fOhm_m2": 0.457, "conductance_per_fOhm_m2": 0.7464, "perfect_crystal's_ballistic_conductance_per_fOhm_m2": 1.13, "percent_of_channels_reflected": 34.1, "program's_estimate_of_the_k_sum's_error_in_the_conductance_percent": 0.6}, "LAK": {"specific_resistance_fOhm_m2": 0.456, "conductance_per_fOhm_m2": 0.7439, "perfect_crystal's_ballistic_conductance_per_fOhm_m2": 1.13, "percent_of_channels_reflected": 33.9, "program's_estimate_of_the_k_sum's_error_in_the_conductance_percent": 0.6}}, "clean_boundary's_specific_resistance_fOhm_m2": {"r²SCAN": 0.121, "PBEsol": 0.122, "LAK": 0.124}, "added_resistance_fOhm_m2": {"r²SCAN": 0.334, "PBEsol": 0.335, "LAK": 0.332}, "added_as_percent_of_the_clean": {"r²SCAN": 275, "PBEsol": 276, "LAK": 267}, "agreement": "All 3 methods with a value have it raise the resistance, by 267% to 276%.", "in_r²SCAN": {"guest's_neighbours_within_1.25_times_its_shortest_bonds_A": {"Ta": [2.53, 2.53], "Cu": [2.66, 2.67, 2.75, 2.75, 2.77, 2.78, 2.79, 2.79, 2.82, 2.82, 2.89]}, "widening_over_the_clean_boundary_A": 0.14, "grains'_slide_from_the_start_A": 0.08, "largest_change_in_a_distance_under_3.5_A_from_the_start_A": 0.2, "guest's_Bader_charge_e": 0.83}, "notes_on_the_results": {"doubts": ["In r²SCAN and PBEsol and LAK this cell or the clean one lacks the second, refined self-consistent run, so their difference is less sure."]}}], "the_boundary": {"about": "In r²SCAN, for the clean boundary in the periodic bicrystal. A bond joins atoms within 3.05 Å. An atom is disturbed if its neighbours lie, as a root mean square, over a tenth of the shortest bond from their places in either grain. The grains are distorted even in their middles, so the bicrystal's two boundaries interact. ", "lattice_constants_A": [3.576, 3.576, 3.576], "energy_J_m2": 0.767, "excess_volume_A3_per_A2": 0.1, "repeat's_area_A2": 33.2, "the_boundary's_plane_is": "a glide plane", "disturbed_atoms_per_nm2": 72.3, "net_bonds_missing_per_nm2": 6.0, "shortest_distances_A": {"bicrystal": {"Cu–Cu": 2.41}, "bulk": {"Cu–Cu": 2.53}}}, "structure_at_3.01_guests_per_nm2": {"guest's_place_among_the_atoms_between_counted_from_0": 28, "repeat_in_the_plane_A": [[2.5284, 0.0, 0.0], [0.0, 13.1378, 0.0]], "lower_crystal": {"fills_the_heights_below_A": -0.295, "vectors_A": [[-2.5284, 0.0, 0.0], [1.2642, -6.5689, 0.0], [0.0, 2.4329, 0.6881]], "atoms_A": [["Cu", -0.001, 3.271, 6.242]]}, "atoms_between_A": [["Cu", -0.001, 7.655, 0.049], ["Cu", 1.263, 1.071, 0.039], ["Cu", -0.001, 10.088, 0.747], ["Cu", 1.263, 3.5, 0.719], ["Cu", -0.001, 12.513, 1.435], ["Cu", 1.263, 5.94, 1.41], ["Cu", -0.001, 1.788, 2.099], ["Cu", 1.263, 8.389, 2.119], ["Cu", -0.001, 4.209, 2.76], ["Cu", 1.263, 10.827, 2.822], ["Cu", -0.001, 6.667, 3.453], ["Cu", 1.263, 0.103, 3.519], ["Cu", -0.001, 9.136, 4.185], ["Cu", 1.263, 2.494, 4.165], ["Cu", -0.001, 11.574, 4.917], ["Cu", 1.263, 4.926, 4.777], ["Cu", -0.001, 0.808, 5.63], ["Cu", 1.263, 7.407, 5.477], ["Cu", -0.001, 3.21, 6.205], ["Cu", 1.263, 9.898, 6.258], ["Cu", -0.001, 5.66, 6.764], ["Cu", 1.263, 12.271, 7.099], ["Cu", -0.001, 8.158, 7.483], ["Cu", 1.263, 1.538, 7.745], ["Cu", 1.264, 3.988, 8.207], ["Cu", -0.001, 10.506, 8.428], ["Cu", 1.263, 6.444, 8.717], ["Cu", 1.264, 8.67, 9.601], ["Ta", -0.001, 12.936, 9.527], ["Cu", -0.001, 2.451, 9.783], ["Cu", 0.0, 4.948, 10.146], ["Cu", 1.264, 10.798, 10.718], ["Cu", 1.264, 6.798, 11.193], ["Cu", 1.263, 1.159, 11.589], ["Cu", 0.0, 8.802, 11.801], ["Cu", 1.264, 3.598, 11.684], ["Cu", 0.0, 12.206, 12.327], ["Cu", 0.0, 5.44, 12.804], ["Cu", 1.264, 10.179, 13.339], ["Cu", 0.0, 2.683, 13.537], ["Cu", 1.264, 7.464, 13.722], ["Cu", 1.264, 0.524, 13.956], ["Cu", 1.264, 4.671, 14.736], ["Cu", 0.0, 11.642, 14.838], ["Cu", 0.0, 9.063, 15.264], ["Cu", 0.0, 6.573, 15.85], ["Cu", 1.264, 2.356, 15.631], ["Cu", 1.264, 13.151, 16.339], ["Cu", 1.264, 10.678, 16.796], ["Cu", 0.0, 4.148, 16.831], ["Cu", 1.264, 8.246, 17.34], ["Cu", 0.0, 1.7, 17.658], ["Cu", 1.264, 5.88, 18.065], ["Cu", 0.0, 12.338, 18.288], ["Cu", 0.0, 9.909, 18.841], ["Cu", 1.264, 3.434, 18.898], ["Cu", 0.0, 7.528, 19.483], ["Cu", 1.264, 0.923, 19.639], ["Cu", 0.0, 5.13, 20.194], ["Cu", 1.264, 11.599, 20.295], ["Cu", 0.0, 2.658, 20.937], ["Cu", 1.264, 9.191, 20.925], ["Cu", 0.0, 0.186, 21.657], ["Cu", 1.264, 6.788, 21.589], ["Cu", 0.0, 10.883, 22.335], ["Cu", 1.264, 4.36, 22.276], ["Cu", 0.0, 8.46, 22.996], ["Cu", 1.264, 1.908, 22.993], ["Cu", 0.0, 6.038, 23.667], ["Cu", 1.264, 12.597, 23.697], ["Cu", 0.0, 3.606, 24.351], ["Cu", 1.264, 10.155, 24.378], ["Cu", 0.0, 1.166, 25.055], ["Cu", 1.264, 7.723, 25.059]], "upper_crystal": {"fills_the_heights_above_A": 25.395, "vectors_A": [[2.5284, 0.0, 0.0], [-1.2642, 6.5689, 0.0], [0.0, -2.4329, 0.6881]], "atoms_A": [["Cu", 0.0, 9.914, 18.858]]}}, "notes_on_the_results": {"doubts": ["The bicrystal in which it was searched was distorted even in its grains' middles, so thicker grains may have another form."]}, "run_times": ["r²SCAN relaxation between two leads, in our DFT code (114 atoms): 21 s on one H200.", "r²SCAN relaxation of a bicrystal and its third vector, in our DFT code (216 atoms): 407 s on 32 vCPUs (AMD EPYC 9755).", "r²SCAN relaxation of a bicrystal and its third vector, in our DFT code (216 atoms): 16 s on one H100.", "r²SCAN relaxation between two leads, in our DFT code, in which at least one calculation stopped for want of memory: 717 s on 32 vCPUs (AMD EPYC 9755).", "r²SCAN relaxation between two leads, in our DFT code (342 atoms): 62 s on one H100.", "r²SCAN transmission in our DFT code, 2 runs (162 to 486 atoms): 106 to 465 s each on one H100.", "PBEsol transmission in our DFT code, 2 runs (162 to 486 atoms): 123 to 522 s each on one H100.", "LAK transmission in our DFT code, 2 runs (162 to 486 atoms): 130 to 508 s each on one H100.", "r²SCAN relaxation of a bicrystal and its third vector, in our DFT code, 2 runs (72 atoms): 69 to 154 s each on 16 vCPUs (AMD EPYC 9755).", "r²SCAN relaxation between two leads, in our DFT code (114 atoms): 310 s on 32 vCPUs (AMD EPYC 9755).", "r²SCAN transmission in our DFT code (162 atoms): 1,665 s on 32 vCPUs (AMD EPYC).", "PBEsol transmission in our DFT code (162 atoms): 1,727 s on 32 vCPUs (AMD EPYC).", "LAK transmission in our DFT code (162 atoms): 3,212 s on 32 vCPUs (AMD EPYC)."]}